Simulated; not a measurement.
{"formula": "Ni3Pt2", "space_group": "P2_1/m", "property": "relaxed structure and formation energy", "method": {"name": "r²SCAN", "program": "dft", "known_error": "On magnetic metals in our tests, it missed measured formation enthalpies by 0.08 eV per atom and volumes by 2% on average. Its competing phases and elements may have used any of our builds. Put on one zero, their energies agreed within 0.13 meV per atom in nine of ten, but about one magnetic run in fifty ended in another state."}, "notes": ["A learned potential took the relaxation's first steps, and DFT finished it. No distortion of lower symmetry was looked for, except any that an order of spins or orbitals brings, so the crystal may be unstable against one.", "The values with spin–orbit coupling rest on a further run, with no atom moved and the spins started along c. All the others leave it out.", "The hull is built from a list of measured and predicted phases of these elements, in the same method. Most of those were relaxed by a learned potential and then loosely by DFT, which in a few left the potential's cell as it was.", "In our tests the cohesive energies of 22 transition metals missed by 0.4 eV per atom on average, and a compound carries its elements' errors in proportion.", "The states at the Fermi level are averaged over about 0.1 eV.", "A label such as Ni1 counts that element's sites, in the structure's order.", "The formation energy is relative to ferromagnetic fcc Ni and fcc Pt.", "r²SCAN can give a metal moments that are too large, or that the real one lacks, and can choose the wrong order."], "caution": "Some of these results are doubtful; see the notes after them.", "values": {"formation_energy_eV_per_atom": -0.021, "energy_above_hull_meV_per_atom": 94, "cohesive_energy_eV_per_atom": 5.08, "band_gap_eV": 0.0, "states_at_fermi_level_per_eV_per_atom": 0.76, "unenhanced_sommerfeld_coefficient_mJ_per_K2_per_mol_of_atoms": 1.8, "density_g_per_cm3": 14.61, "volume_Å3_per_atom": 12.87, "magnetic_order": "ferromagnetic", "kind_of_order_is_decided_in_this_method": false, "net_moment_μB_per_formula_unit": 2.98, "formation_energy_with_spin_orbit_eV_per_atom": -0.015, "band_gap_with_spin_orbit_eV": 0.0, "states_at_fermi_level_with_spin_orbit_per_eV_per_atom": 0.81, "dimensions_of_bonding": 3, "is_polar": false, "nearest_neighbours_Å": {"Ni–Ni": 2.42, "Ni–Pt": 2.53, "Pt–Pt": 2.62}, "neighbours": {"Ni1": "10 Ni at 2.42 to 2.66 Å and 2 Pt at 2.54 Å [cuboctahedron]", "Ni2": "11 Ni at 2.47 to 2.66 Å and 1 Pt at 2.53 Å [cuboctahedron]", "Ni3": "5 Ni (2 at 2.55, 1 at 2.57 and 2 at 2.66 Å) and 7 Pt at 2.63 to 2.76 Å [cuboctahedron]", "Pt1": "9 Pt at 2.62 to 2.82 Å and 3 Ni (2 at 2.74 and 1 at 2.76 Å) [cuboctahedron]", "Pt2": "7 Ni at 2.53 to 2.64 Å and 5 Pt (2 at 2.66, 1 at 2.78 and 2 at 2.82 Å) [cuboctahedron]"}, "lowest_mixture_of_other_formulas": [{"formula": "NiPt", "space_group": "P4/mmm", "share_of_atoms": 0.6, "formation_energy_eV_per_atom": -0.132, "structure_is_from": "the Materials Project"}, {"formula": "Ni3Pt", "space_group": "Pm-3m", "share_of_atoms": 0.4, "formation_energy_eV_per_atom": -0.09, "structure_is_from": "the Materials Project"}], "energy_above_that_mixture_meV_per_atom": 94}, "structure": {"cell": {"a": 4.544, "b": 2.661, "c": 10.737, "beta": 97.63}, "sites": [["Ni", "2e", 0.0458, 0.25, 0.4105], ["Ni", "2e", 0.4468, 0.25, 0.5915], ["Ni", "2e", 0.6513, 0.25, 0.2153], ["Pt", "2e", 0.2514, 0.25, 0.9982], ["Pt", "2e", 0.8465, 0.25, 0.7797]], "relaxed_in": "r²SCAN", "before_relaxation": {"source": "a calculated one from the Alexandria database", "space_group": "P2_1/m", "cell": {"a": 4.584, "b": 2.683, "c": 10.784, "beta": 97.56}, "sites": [["Ni", "2e", 0.0488, 0.25, 0.4104], ["Ni", "2e", 0.4397, 0.25, 0.5915], ["Ni", "2e", 0.6564, 0.25, 0.2159], ["Pt", "2e", 0.2511, 0.25, 0.9954], ["Pt", "2e", 0.8404, 0.25, 0.7809]]}}, "notes_on_the_results": {"notes": ["Another structure of this formula, one from Alexandria in space group P-1, lies 55 meV per atom below the crystal. That structure has a formation energy of −0.076 eV per atom and 12.7 Å³ per atom, and is listed with 10 atoms in its primitive cell. On its own mesh of k-points, that structure's gap is zero in r²SCAN.", "The magnetic order is undecided, since the lowest states are too close to rank with confidence."]}, "run_times": {"relaxation_and_ground_state": ["The learned potential PET-OMat, first guess at the structure, which DFT may not use (10 atoms): 8 s on 4 vCPUs (AMD EPYC).", "r²SCAN single point, 2 runs (10 atoms): 27 s (336 k-points, light settings) and 33 s (70 k-points, spin-polarised) on 4 vCPUs (Intel Xeon).", "r²SCAN single point, 41 runs (spin-polarised): from 17 s (10 atoms, 336 k-points, light settings) to 2.1 min (20 atoms, 360 k-points) on 16 vCPUs (Intel Xeon), summing to 30 min.", "r²SCAN relaxation, 5 runs (spin-polarised): from 31 s (10 atoms, 288 k-points, 5 steps) to 1.8 min (10 atoms, 720 k-points, 4 steps) on 16 vCPUs (Intel Xeon), summing to 6.8 min.", "r²SCAN single point with band energies, 2 runs (10 atoms, 720 k-points, spin-polarised): 68 s (bands at 232 k-points) and 1.7 min (bands at 231 k-points) on 16 vCPUs (Intel Xeon).", "r²SCAN single point with density of states (10 atoms, 168 k-points, 1,344-point k-mesh for the density of states, spin-polarised): 55 s on 16 vCPUs (Intel Xeon).", "r²SCAN+SOC single point with density of states (10 atoms, 168 k-points, 1,344-point k-mesh for the density of states): 2.4 min on 16 vCPUs (Intel Xeon).", "Together these used 12 vCPU-hours."]}}